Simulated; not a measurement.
{"formula": "FeNi5Zn2", "space_group": "I4/mmm", "property": "altermagnetism and spin splitting", "method": {"name": "r²SCAN", "program": "dft", "known_error": "Its classing of a given order agreed with a second analysis for all 137 antiferromagnets in our tests, so it is as sure as the calculated order and structure."}, "notes": ["The remaining notes are on the crystal's structure and ground state.", "r²SCAN puts the magnetic metals Cr, Fe and Co too low in energy beside many of their compounds, so one that has been made can seem unstable, most of all where that element is among its competing phases.", "r²SCAN can give a metal moments that are too large, or that the real one lacks, and can choose the wrong order."], "structure": {"cell": {"a": 3.632, "c": 13.642}, "sites": [["Fe", "2a", 0, 0, 0], ["Ni", "2b", 0, 0, 0.5], ["Ni", "8g", 0, 0.5, 0.1214], ["Zn", "4e", 0, 0, 0.2503]], "relaxed_in": "r²SCAN", "starting_structure": "a calculated one from the Alexandria database"}, "values": {"is_altermagnet": false, "largest_spin_moment_within_a_sphere_μB": 3.15}, "ground_state": {"method": "r²SCAN", "program": "dft", "energy_above_hull_meV_per_atom": 30, "magnetic_order": "antiferromagnetic"}, "notes_on_the_results": {"notes": ["In the calculated order, spins are parallel out to 3.31 Å, and opposed in all of the Ni2–Ni2 pairs at 3.51 Å and in none of the Fe–Fe pairs at 3.63 Å. An element's sites are numbered as they come in the structure. The real crystal's pattern can be another.", "It isn't an altermagnet, since a translation takes one spin's atoms to the other's, which makes the two spins' bands the same at every k-point. None of the orders that were searched is one."]}}